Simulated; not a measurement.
{"formula": "BiSb3Te6", "space_group": "R-3m", "property": "Seebeck coefficient against doping and temperature", "of": {"carriers": "electrons"}, "method": {"name": "Boltzmann equation at a constant relaxation time, on r²SCAN's bands with spin–orbit coupling and without rVV10", "program": "The DFT code and BoltzTraP2 26.3.1", "known_error": "In our tests on six undoped semimetals at 300 K, it had the wrong sign in four, and missed the measured coefficients by 9 to 177 μV/K. In later tests with the DFT code on ScAs and WSi₂, whose bands overlap by over 1 eV, it had the right signs, and missed their small coefficients by up to 7 μV/K. In our tests on 18 doped crystals with gaps under 1 eV in r²SCAN, it missed 76 measured coefficients by 24 μV/K in the median, and nine in ten by under 100. Our checks add no k-points between the lines that a note describes, so a value can occasionally be off by several times what they show, above all where many bands cross near an edge, as in a supercell."}, "notes": ["Each mass is that of one parabolic band with as many electrons and the same conductivity or Seebeck coefficient. Those are of the electrons alone, and count the undoped crystal's own among them.", "The values without an axis are for grains of all orientations side by side.", "While one sign of carrier conducts, the coefficient depends on how the relaxation time changes with energy, and not on its length. The second set of values has scattering in proportion to the density of states, which in doped crystals missed measurements by more, nearly always falling short, and sometimes had the wrong sign.", "Doping only moves the Fermi level in the static crystal's bands, which is crude at 10²¹ per cm³. Phonon drag and polarons are left out, and whether the crystal can be so doped or so heated isn't calculated.", "The remaining notes are on the crystal's structure and ground state.", "The ground state's band edges weren't searched for again with spin–orbit coupling, so its gap with that may be too wide. The ground state's two gaps alone don't show whether spin–orbit coupling has inverted the bands.", "Without spin–orbit coupling, the gap in r²SCAN+rVV10 of a compound of Pb, Bi or Po can be far wider than the real one, as it is in PbTe and Bi₂Te₃.", "With spin–orbit coupling a gap in r²SCAN+rVV10 is usually too narrow, unless the bands are inverted, so it needn't be nearer the real one than the gap without."], "caution": "Some of these results are doubtful; see the notes after them.", "values": {"net_doping_per_cm3": [1e+18, 1e+19, 1e+20, 1e+21], "seebeck_coefficient_microvolt_per_K": {"300 K": [-60, -190, -57, null], "600 K": [52, -28, -99, -64], "900 K": [44, 21, -101, -85]}, "seebeck_coefficient_with_scattering_by_density_of_states_microvolt_per_K": {"300 K": [-174, -114, -45, null], "600 K": [-95, -116, -68, 20], "900 K": [-79, -85, -75, 29]}, "seebeck_coefficient_by_axis_microvolt_per_K": {"a": {"300 K": [-91, -194, -56, null], "600 K": [23, -53, -97, -56], "900 K": [18, -4, -104, -76]}, "c": {"300 K": [210, -129, -86, null], "600 K": [253, 194, -122, -107], "900 K": [203, 185, -64, -134]}}, "conductivity_over_relaxation_time_1e18_per_ohm_m_s": {"300 K": [0.38, 1.4, 11, null], "600 K": [3.0, 3.1, 10, 50], "900 K": [7.0, 7.0, 10, 47]}, "conductivity_over_relaxation_time_by_axis_1e18_per_ohm_m_s": {"a": {"300 K": [0.51, 2.0, 16, null], "600 K": [3.9, 4.1, 14, 64], "900 K": [9.0, 9.1, 14, 60]}, "c": {"300 K": [0.12, 0.22, 1.6, null], "600 K": [1.1, 0.93, 1.7, 22], "900 K": [2.9, 2.7, 2.4, 21]}}, "undoped_seebeck_coefficient_microvolt_per_K": {"300 K": 88, "600 K": 62, "900 K": 46}, "undoped_seebeck_coefficient_with_scattering_by_density_of_states_microvolt_per_K": {"300 K": -142, "600 K": -91, "900 K": -78}, "undoped_seebeck_coefficient_by_axis_microvolt_per_K": {"a": {"300 K": 53, "600 K": 32, "900 K": 21}, "c": {"300 K": 320, "600 K": 258, "900 K": 205}}, "undoped_conductivity_over_relaxation_time_1e18_per_ohm_m_s": {"300 K": 0.36, "600 K": 3.0, "900 K": 7.0}, "undoped_conductivity_over_relaxation_time_by_axis_1e18_per_ohm_m_s": {"a": {"300 K": 0.46, "600 K": 3.9, "900 K": 9.0}, "c": {"300 K": 0.14, "600 K": 1.2, "900 K": 2.9}}, "undoped_carriers_of_each_sign_per_cm3": {"300 K": 1.1e+18, "600 K": 1.2e+19, "900 K": 3.6e+19}, "fermi_level_above_the_conduction_band_bottom_eV": {"300 K": [-0.03, 0.03, 0.16, null], "600 K": [-0.01, 0.01, 0.15, 0.49], "900 K": [0.01, 0.02, 0.12, 0.46]}, "conductivity_mass_in_electron_masses": {"300 K": [0.18, 0.2, 0.25, null], "600 K": [0.24, 0.24, 0.28, 0.57], "900 K": [0.29, 0.29, 0.32, 0.6]}, "seebeck_mass_in_electron_masses": {"300 K": [0.41, 0.45, 0.42, null], "600 K": [0.44, 0.44, 0.41, 1.1], "900 K": [0.45, 0.45, 0.46, 1.0]}, "highest_power_factor_over_relaxation_time_1e10_W_per_m_K2_s": {"300 K": 7.2, "600 K": 20, "900 K": 34}, "doping_at_that_power_factor_per_cm3": {"300 K": 8e+20, "600 K": 1e+21, "900 K": 1e+21}, "seebeck_coefficient_at_that_power_factor_microvolt_per_K": {"300 K": -41, "600 K": -64, "900 K": -85}, "with_a_coefficient_of_at_least_100_microvolt_per_K": {"highest_power_factor_over_relaxation_time_1e10_W_per_m_K2_s": {"300 K": 6.3, "600 K": 10, "900 K": 18}, "doping_at_that_power_factor_per_cm3": {"300 K": 3e+19, "600 K": 8e+19, "900 K": 3e+20}, "seebeck_coefficient_at_that_power_factor_microvolt_per_K": {"300 K": -133, "600 K": -110, "900 K": -100}}, "gap_of_these_bands_eV": 0.12}, "structure": {"cell": {"a": 8.628, "c": 31.106}, "sites": [["Bi", "6c", 0, 0, 0.3984], ["Sb", "18h", 0.1659, 0.8341, 0.9363], ["Te", "3a", 0, 0, 0], ["Te", "6c", 0, 0, 0.2162], ["Te", "9e", 0.5, 0, 0], ["Te", "18h", 0.1621, 0.8379, 0.1192]], "relaxed_in": "r²SCAN+rVV10", "starting_structure": "an ordered model of a disordered alloy, made by putting other elements into a structure from the Materials Project or the Crystallography Open Database and relaxing it with the learned potential PET-OMat"}, "ground_state": {"method": "r²SCAN+rVV10", "program": "dft", "energy_above_hull_meV_per_atom": 0, "magnetic_order": "none"}, "notes_on_the_results": {"notes": ["The undoped crystal's own electrons and holes change the coefficient by 10 μV/K or more up to 10¹⁸ per cm³ at 300 K, up to 10¹⁹ at 600 K and up to 10²⁰ at 900 K, and the second set's often at heavier doping and lower temperature too. Those values, of which some even have their sign reversed, hang on the gap, and on giving electrons and holes the same relaxation time. r²SCAN usually makes a gap too narrow. HSE06 gives these bands a gap of 0.14 eV.", "The bands have a gap of 0.12 eV, against a gap of 0.39 eV without spin–orbit coupling. A narrow gap or an overlap can change much with the method, and these results with it.", "Within 0.3 eV of their bottom, the conduction bands have minima at a point near k = (0, 0, 0.55) (2 valleys). Here k is in the reciprocal axes of the conventional cell. Valleys with a barrier of under 15 meV between them count as one. Where two bands cross, the interpolation can make the crossing look like a valley.", "The sums count the calculated bands' states within 1.2 eV of the band edges, with BoltzTraP2's limit on the Fermi function's argument (fd._FD_XMAX) set to 60. For the second set, our script finds the mean squared velocity at each energy in bins of 0.005 meV, on up to eight randomly shifted k-meshes.", "BoltzTraP2 interpolated the bands from 1,188 k-points that symmetry leaves distinct, and misses further points near the edges by about 1 meV. The crystal's lattice planes lie up to 10.4 Å apart, so each k-point near a band edge was put on a line of 12 across the zone, at right angles to those planes. As a check, the sums were repeated with lines of half as many, and with a Fourier series that is smoother from one line to the next, and on a coarser mesh of the interpolated bands, each time with other random shifts. That changes the given tables of Seebeck coefficients and conductivities by 2% or less, with a coefficient's size taken as at least 86 μV/K and at most 500.", "The undoped values hang on the gap, and the coefficient above all on the assumption that electrons and holes have the same relaxation time. At 300, 600 and 900 K the two sets disagree even in its sign, so the bands alone don't settle it.", "A null Seebeck coefficient at one doping is where the Fermi level would lie over 0.5 eV beyond the gap, which wasn't calculated.", "The highest power factor is sought among the dopings of 10¹⁷ to 10²¹ per cm³ that give the coefficient the carriers' own sign, and leave the Fermi level within 0.5 eV of the gap. At 600 and 900 K it is still rising at one of those limits. At 300, 600 and 900 K its coefficient is under 100 μV/K in size, so the carriers' own conduction of heat would leave a poor thermoelectric."]}, "run_times": {"this_property": ["r²SCAN single point (20 atoms, 16 k-points): 11 s on 4 vCPUs (AMD EPYC).", "r²SCAN single point (20 atoms, 108 k-points): 8 s on 16 vCPUs (AMD EPYC).", "r²SCAN single point with band energies, 3 runs (20 atoms, 49 k-points): from 10 s (bands at 14 k-points) to 16 s (bands at 39 k-points) on 16 vCPUs (AMD EPYC), summing to 37 s.", "r²SCAN+SOC single point with band energies, 13 runs (20 atoms, 36 k-points): from 39 s (bands at 16 k-points) to 8.6 min (bands at 122 k-points) on 16 vCPUs, summing to 40 min.", "BoltzTraP2, band interpolation and Boltzmann transport, 4 runs (20 atoms, 17 bands): from 29 s to 55 s (both of those: 1,188 irreducible k-points) on 4 vCPUs (Intel Xeon), summing to 3.1 min.", "BoltzTraP2, band interpolation and search for valleys (20 atoms, 17 bands, 336 irreducible k-points): 5 s on 4 vCPUs (AMD EPYC).", "Together these used 11 vCPU-hours."]}}